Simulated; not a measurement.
{"formula": "BaWN3", "space_group": "C2/m", "property": "Seebeck coefficient against doping and temperature", "of": {"carriers": "electrons"}, "method": {"name": "Boltzmann equation at a constant relaxation time, on HSE06's bands with spin–orbit coupling, as our own script fitted them to its levels and r²SCAN's", "program": "The DFT code and BoltzTraP2 26.3.1", "known_error": "In our only tests with gaps over 1 eV in r²SCAN, on three oxides and TiCoSb, whose gaps reach 2.2 eV, it fell short of all 14 measured coefficients, typically by a third."}, "notes": ["BoltzTraP2 interpolated the bands from 295 k-points that symmetry leaves distinct, and misses further points near the edges by about 1 meV.", "Each mass is that of one parabolic band with as many electrons and the same conductivity or Seebeck coefficient.", "While one sign of carrier conducts, the coefficient depends on how the relaxation time changes with energy, and not on its length. The second set of values has scattering in proportion to the density of states, which in doped crystals missed measurements by more, nearly always falling short, and sometimes had the wrong sign.", "Doping only moves the Fermi level in the static crystal's bands, which is crude at 10²¹ per cm³. Phonon drag and polarons are left out, and whether the crystal can be so doped or so heated isn't calculated.", "The remaining notes are on the crystal's structure and ground state.", "The gap in r²SCAN is typically 20 to 30% too narrow, by our tests."], "caution": "Some of these results are doubtful; see the notes after them.", "values": {"net_doping_per_cm3": [1e+18, 1e+19, 1e+20, 1e+21], "seebeck_coefficient_microvolt_per_K": {"300 K": [-695, -497, -299, -107], "600 K": [-753, -554, -356, -159], "900 K": [-785, -587, -388, -190]}, "seebeck_coefficient_with_scattering_by_density_of_states_microvolt_per_K": {"300 K": [-676, -478, -284, -118], "600 K": [-755, -557, -359, -166], "900 K": [-784, -586, -387, -188]}, "seebeck_coefficient_by_axis_microvolt_per_K": {"best conducting": {"300 K": [-701, -502, -304, -111], "600 K": [-748, -550, -351, -149], "900 K": [-766, -568, -369, -165]}, "second": {"300 K": [-646, -447, -247, -36], "600 K": [-860, -662, -467, -305], "900 K": [-926, -728, -530, -331]}, "third": {"300 K": [-672, -474, -278, -95], "600 K": [-687, -488, -289, -87], "900 K": [-736, -538, -340, -154]}}, "conductivity_over_relaxation_time_1e18_per_ohm_m_s": {"300 K": [0.0094, 0.093, 0.92, 8.0], "600 K": [0.0078, 0.078, 0.77, 7.1], "900 K": [0.007, 0.07, 0.69, 6.5]}, "conductivity_over_relaxation_time_by_axis_1e18_per_ohm_m_s": {"best conducting": {"300 K": [0.024, 0.24, 2.4, 22], "600 K": [0.021, 0.21, 2.1, 19], "900 K": [0.018, 0.18, 1.7, 16]}, "second": {"300 K": [0.0021, 0.021, 0.2, 1.1], "600 K": [0.0015, 0.015, 0.16, 1.7], "900 K": [0.0026, 0.026, 0.26, 3.1]}, "third": {"300 K": [0.0015, 0.015, 0.14, 1.0], "600 K": [0.0011, 0.011, 0.1, 0.68], "900 K": [0.00073, 0.0072, 0.07, 0.54]}}, "fermi_level_above_the_conduction_band_bottom_eV": {"300 K": [-0.15, -0.09, -0.03, 0.05], "600 K": [-0.35, -0.23, -0.11, 0.03], "900 K": [-0.56, -0.39, -0.2, 0.0]}, "conductivity_mass_in_electron_masses": {"300 K": [3.0, 3.0, 3.1, 3.5], "600 K": [3.6, 3.6, 3.6, 4.0], "900 K": [4.0, 4.0, 4.1, 4.3]}, "seebeck_mass_in_electron_masses": {"300 K": [4.8, 4.8, 4.7, 3.9], "600 K": [3.7, 3.7, 3.7, 3.3], "900 K": [3.2, 3.2, 3.2, 2.9]}, "highest_power_factor_over_relaxation_time_1e10_W_per_m_K2_s": {"300 K": 12, "600 K": 18, "900 K": 24}, "doping_at_that_power_factor_per_cm3": {"300 K": 4e+20, "600 K": 8e+20, "900 K": 1e+21}, "seebeck_coefficient_at_that_power_factor_microvolt_per_K": {"300 K": -179, "600 K": -182, "900 K": -190}, "gap_of_these_bands_eV": 2.02}, "structure": {"cell": {"a": 13.848, "b": 3.894, "c": 6.499, "beta": 105.52}, "sites": [["Ba", "4i", 0.1025, 0, 0.312], ["W", "4i", 0.3396, 0, 0.1194], ["N", "4i", 0.1903, 0, 0.9794], ["N", "4i", 0.3573, 0, 0.4014], ["N", "4i", 0.4656, 0, 0.0536]], "relaxed_in": "r²SCAN", "starting_structure": "a calculated one from the Materials Project"}, "ground_state": {"method": "r²SCAN", "program": "dft", "energy_above_hull_meV_per_atom": 46, "magnetic_order": "none"}, "notes_on_the_results": {"notes": ["The bands are r²SCAN's, corrected by a fit to HSE06's own levels at 47 k-points. Near the edges the fit misses a point that is left out of it by about 3 meV, on average.", "The bands have a gap of 2.02 eV, against a gap of 1.39 eV in r²SCAN with spin–orbit coupling.", "Within 0.3 eV of their bottom, the conduction bands have minima at the zone-boundary point k = (1, 0, 0) (one valley) and at the zone-boundary point k = (0.5, 0.5, −0.5) (2 valleys, 0.25 eV higher). Here k is in the reciprocal axes of the conventional cell. Valleys with a barrier of under 15 meV between them count as one.", "The values without an axis are for grains of all orientations side by side. In so low a symmetry the axes are the conductivity's principal ones, which are found anew at each doping and temperature. It can conduct under 5% as well along the third as it does at best, so the coefficient there is of little use.", "The highest power factor is sought among the dopings of 10¹⁷ to 10²¹ per cm³ that give the coefficient the carriers' own sign, and leave the Fermi level within 0.5 eV of the gap. At 900 K it is still rising at one of those limits.", "The remaining notes are on the crystal's structure and ground state.", "Another structure of this formula, one from the Materials Project in space group P2_1/c, lies 9 meV per atom below the crystal."]}, "run_times": {"this_property": ["r²SCAN+SOC single point with band energies, 5 runs (10 atoms, 72 k-points): from 10 s (bands at 64 k-points) to 20 s (bands at 107 k-points) on 16 vCPUs, summing to 69 s.", "Gaussian-process model of a hybrid's correction to the bands, 3 runs: 1 s each on 4 vCPUs (Intel Xeon), summing to 3 s.", "HSE06+SOC single point with band energies, 2 runs (10 atoms, 36 k-points, light settings): 87 s (bands at 19 k-points) and 3.1 min (bands at 15 k-points) on 16 vCPUs (Intel Xeon).", "BoltzTraP2, band interpolation and Boltzmann transport (10 atoms, 5 bands, 295 irreducible k-points): 3 s on 4 vCPUs (Intel Xeon).", "BoltzTraP2, band interpolation and search for valleys (10 atoms, 5 bands, 295 irreducible k-points): 2 s on 4 vCPUs (Intel Xeon).", "Together these used 93 vCPU-minutes."]}}